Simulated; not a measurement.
{"fragment": "Ru(acac)2", "formula": "RuC10H14O4", "abbreviations": {"acac": "acetylacetonate, C5H7O2"}, "face": "CsCl-type RuSi(110)", "about": "Part of a network of reactions for the thermal atomic layer deposition of RuSi on itself. The slab was cut from the crystal at rev-vdW-DF2's lattice (a = 2.931 Å), and is 6.3 Å thick, with its lowest 50% of atoms held and Ru and Si outermost. In rev-vdW-DF2 it had the lowest surface energy of 8 endings of 5 low-index faces that aren't polar, each in its smallest cell, at chemical potentials midway between those of the film's equilibria with its two neighbouring solids. In rev-vdW-DF2's tests of this slab with Cl, CO and an adatom, a finer k-mesh than the energies' moved an energy of adsorption by up to 0.03 eV (1.5%), a wider cell (where the site was the same) by 0.02 eV (1.1%), and more held layers by 0.04 eV (2.2%), where the percentages are of those energies' mean size. The film is taken to be this form of the crystal, though it may grow in another, or be amorphous.", "method": "Plane-wave PAW DFT. rev-vdW-DF2 made the structures and vibrations, from starts that learned potentials proposed, and r²SCAN+rVV10, optB88-vdW and RPBE are single points on those structures. optB88-vdW is close kin to rev-vdW-DF2, so their agreement shows little, and RPBE has no dispersion, so it binds large fragments too weakly. A star marks what is adsorbed. Each fragment is alone in its cell on a clean face, where a film that grows is crowded and rough. Energies are electronic, with no zero-point energy unless they say so. The slab is Ru56Si56, with its lowest 56 atoms held, in a cell of 1.70 nm² by 25 Å, with a dipole correction. Its k-mesh is 2×2 shifted for structures and 3×3 for energies, which are extrapolated from a Gaussian smearing of 0.2 eV. Each energy had a search for lower electronic states. rev-vdW-DF2's also tested for a magnet, and the other methods have spin only where it found one. Free molecules and solids were relaxed in rev-vdW-DF2 too, in cells and meshes of their own, and each method has one cutoff for them and the slab. Atoms count as bonded within 1.22 times the sum of their covalent radii plus 0.1 Å, and hollows of different stacking aren't told apart. Wavenumbers are with the slab held still, so by the reduced mass the stretch of a bond to one of its atoms is too low, by up to about half where that atom is much the lighter.", "search": "The learned potential PET-MAD relaxed 112 starts, which were made by docking it at random sites. It then tried 96 changes to the lowest. Another learned potential relaxed 144 more starts. DFT relaxed 4 of the proposed structures.", "known_errors": ["Against 9 binding energies of H, O and small molecules on Ru, Rh and Ir, derived from measurements, the mean absolute error was 0.33 eV (29% of the mean size) in rev-vdW-DF2, 0.49 (43%) in r²SCAN+rVV10, 0.33 (29%) in optB88-vdW and 0.29 (25%) in RPBE. In rev-vdW-DF2, all of them were too strong. RPBE's error is mostly that of NH₃ and two alkanes, which it binds too weakly or not at all. In rev-vdW-DF2, 7 differences between them of over 0.2 eV (0.61 on average) were 25% off, and 100% had the right sign. So rev-vdW-DF2 missed our pass mark (0.2 eV and 25%, with differences under 50% off and 85% right in sign). Trends between faces are barely tested. No measured case had a halogen, a precursor or a large ligand, or was on Mo or a compound.", "In all 26 whole reactions that were checked against tabulated enthalpies (of metal halides, carbonyls and RuO₄), all four methods put the way from the gaseous precursor to the film too far uphill, by a mean 1.6 to 1.9 eV a molecule (47% to 57% of the mean size). Their spread doesn't show this error, and how it's shared among the steps is unknown.", "A random 75 early fragments were searched again, about three times as hard and from another seed. In rev-vdW-DF2 that found a state over 0.1 eV lower (3% of a mean formation energy) in 6 of them, by at most 0.8 eV. The larger ones among them had had about 50 to 65 starts on PET-MAD, where later ones have 112."], "formation_energy_eV": {"reaction": "Ru(solid) + 10 CH4(g) + 4 H2O(g) → Ru(acac)2* + 17 H2(g)", "rev-vdW-DF2": 9.81, "r²SCAN+rVV10": 10.84, "optB88-vdW": 9.38, "RPBE": 14.26, "range": "4.88 eV, 44% of their mean size (1.46 eV without RPBE)", "signs": "agree"}, "in_rev-vdW-DF2": {"bonded": "Ru to 2 Ru and 2 Si; C to 1 Ru (×2)", "bonds_to_the_slab_Å": {"Ru1–Si(s)": [2.51, 2.51], "Ru1–Ru(s)": [3.06, 3.06], "C8–Ru(s)": [2.43], "C22–Ru(s)": [2.43]}, "own_bonds_Å": {"C2–C6": 1.5, "Ru1–O7": 2.08, "C6–O7": 1.27, "C6–C8": 1.44, "C8–C10": 1.44, "C10–C11": 1.5, "Ru1–O15": 2.05, "C10–O15": 1.28, "C16–C20": 1.5, "Ru1–O21": 2.05, "C20–O21": 1.28, "C20–C22": 1.44, "C22–C24": 1.44, "C24–C25": 1.5, "Ru1–O29": 2.08, "C24–O29": 1.27}, "bader_charge_e": -0.38, "bader_charges_e": {"Ru1": 0.69, "C2": 0.0, "C6": 0.77, "O7": -1.09, "C8": -0.13, "C10": 0.76, "C11": 0.01, "O15": -1.09, "C16": 0.01, "C20": 0.76, "O21": -1.09, "C22": -0.13, "C24": 0.77, "C25": 0.0, "O29": -1.09}, "work_function_eV": {"clean": 5.13, "with_it": 3.94}, "d_band_centre_of_the_bonded_atoms_when_clean_eV": -1.32, "largest_move_of_a_slab_atom_Å": 0.15, "wavenumbers_cm-1": "54 58 66 96 106 110 113 118 125 131 135 141 149 166 172 184 185 199 206 235 242 265 270 289 306 396 418 440 442 499 501 573 586 589 614 668 671 835 835 913 913 914 916 977 978 989 989 1000 1000 1007 1008 1168 1170 1228 1228 1336 1337 1340 1341 1366 1366 1395 1397 1409 1410 1418 1419 1426 1427 1450 1450 1483 1487 2929 2930 2930 2932 2995 2996 2997 2997 3033 3033 3033 3034 3061 3061", "poses_and_their_eV_above_it_on_the_structures_mesh": [["Ru to 2 Ru and 2 Si; C to 1 Ru (×2)", 0.0], ["Ru to 1 Ru and 2 Si; C to 1 Ru (×3); O to 1 Si", 0.36], ["Ru to 2 Ru and 2 Si; C to 1 Ru (×2); C to 1 Si; O to 1 Ru and 1 Si", 0.57]], "structure_Å": "Ru1 0.00 0.00 2.04; C2 3.36 2.50 3.28; H3 2.90 3.45 2.96; H4 4.41 2.48 2.97; H5 3.31 2.45 4.38; C6 2.59 1.34 2.72; O7 1.33 1.49 2.63; C8 3.30 0.13 2.40; H9 4.36 0.16 2.66; C10 2.68 -1.14 2.66; C11 3.50 -2.26 3.23; H12 3.45 -2.21 4.33; H13 3.10 -3.24 2.91; H14 4.56 -2.19 2.93; O15 1.43 -1.38 2.54; C16 -3.50 2.26 3.23; H17 -4.56 2.19 2.93; H18 -3.45 2.21 4.33; H19 -3.10 3.23 2.92; C20 -2.68 1.14 2.67; O21 -1.43 1.38 2.54; C22 -3.30 -0.13 2.40; H23 -4.36 -0.17 2.66; C24 -2.59 -1.34 2.72; C25 -3.35 -2.50 3.28; H26 -2.88 -3.45 2.99; H27 -4.40 -2.49 2.96; H28 -3.33 -2.43 4.39; O29 -1.33 -1.49 2.63; Si(s) 1.15 0.83 -0.03; Si(s) -1.15 -0.83 -0.03; Ru(s) -1.20 1.76 -0.15; Ru(s) 1.20 -1.76 -0.15; Ru(s) 3.56 0.01 -0.02; Ru(s) -3.56 -0.01 -0.02"}, "run_times": ["a search for a fragment's poses with the learned potential PET-MAD (141 atoms): 1,657 s on 16 vCPUs (Intel Xeon).", "relaxations with a learned potential, and not DFT (141 atoms): 43 s on one shared H100.", "rev-vdW-DF2 relaxation of a slab, 5 runs (112 to 141 atoms): 51 to 976 s each on 16 vCPUs (AMD EPYC, Intel Xeon).", "rev-vdW-DF2 single point on a slab, with a search for lower electronic states, 3 runs (112 to 141 atoms): 32 to 582 s each on 16 vCPUs (AMD EPYC, Intel Xeon).", "r²SCAN+rVV10 single point on a slab, with a search for lower electronic states, 2 runs (112 to 141 atoms): 232 to 360 s each on 16 vCPUs (AMD EPYC).", "optB88-vdW single point on a slab, with a search for lower electronic states, 2 runs (112 to 141 atoms): 64 to 77 s each on 16 vCPUs (AMD EPYC).", "RPBE single point on a slab, with a search for lower electronic states, 2 runs (112 to 141 atoms): 51 to 57 s each on 16 vCPUs (AMD EPYC).", "rev-vdW-DF2 force constants of an adsorbate by finite differences in the DFT code, 5 runs (141 atoms): 914 to 3,316 s each on 16 vCPUs (AMD EPYC, Intel Xeon)."]}